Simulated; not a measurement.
{"formula": "Ca8Al3", "space_group": "P-1", "property": "orbital make-up of the electronic states", "method": {"name": "r²SCAN, with Löwdin's projections of the states", "program": "our DFT code", "known_error": "In our tests on 61 crystals, our DFT code and VASP agreed within 0.05 eV on a centre and 1 point on a share nine times in ten, but another choice of orbitals often changes a share by 10 to 60% of itself, and typically moves a centre by 0.1 eV, or by 0.3 for an early metal's d and 0.7 for a metal's p."}, "notes": ["Our DFT code projects the states on free atoms' orbitals, made orthogonal by Löwdin's method, and our own script averages over energy, so counts and shares are approximate.", "A shell's centre is the mean energy of the middle 80% of its filled states, over all its element's atoms, and its marks are the means around their 10% and 90% points. Its count includes its share of the bonds, so a formally empty shell has one too.", "Energies are from the Fermi level, and states are counted down to −17 eV. A shell may have gaps between its marks, so its centre is a mean and needn't be a level. Weight in a distant band can pull a mark far out, and the centre too.", "Densities of states are of both spins, and are converged to about 5%, except beside narrow peaks and in dips. Those at the Fermi level are averaged over about 0.1 eV, so beside a steep edge they take in its tail.", "The rest of the states lies in shells that aren't named, such as most elements' outer s, or in no orbital, as between the atoms. Most metals' empty p shells aren't projected on, so their neighbours' counts and shares take in part of that weight.", "The empty d shell of Ca is projected on for the shares, and not for the counts.", "The d shell of Ca is wide enough to take in part of the neighbours' states, so its weight at the Fermi level can be too high."], "caution": "The crystal's structure or ground state is in some doubt; see the notes after the results.", "values": {"filled_shells": {"Al 3p": {"electrons_per_atom": 3.8, "centre_eV": -1.15, "lower_mark_eV": -2.4, "upper_mark_eV": -0.5}}, "states_at_the_fermi_level_per_eV_per_atom": 0.34, "mean_states_per_eV_per_atom_in_ranges_from_the_fermi_level": {"−1.5 to 0 eV": 0.72, "−0.3 to 0 eV": 0.25, "0 to 0.3 eV": 0.43, "0 to 1.5 eV": 0.89}, "shares_at_the_fermi_level_percent": {"Ca 3d": 62, "Al 3p": 15, "the rest": 24}, "states_at_the_fermi_level_per_eV_per_atom_of_its_element": {"Ca 3d": 0.29, "Al 3p": 0.18}}, "structure": {"cell": {"a": 9.463, "b": 9.54, "c": 9.608, "alpha": 99.04, "beta": 100.94, "gamma": 119.75}, "sites": [["Ca", "2i", 0.033, 0.702, 0.1494], ["Ca", "2i", 0.0439, 0.7102, 0.7969], ["Ca", "2i", 0.1677, 0.122, 0.3901], ["Ca", "2i", 0.2018, 0.4974, 0.6107], ["Ca", "2i", 0.2742, 0.152, 0.8004], ["Ca", "2i", 0.3793, 0.4006, 0.149], ["Ca", "2i", 0.4206, 0.7687, 0.3937], ["Ca", "2i", 0.4622, 0.0612, 0.1707], ["Al", "1a", 0, 0, 0], ["Al", "1h", 0.5, 0.5, 0.5], ["Al", "2i", 0.1762, 0.8403, 0.5262], ["Al", "2i", 0.3267, 0.6623, 0.9998]], "relaxed_in": "r²SCAN", "starting_structure": "a calculated one from the Materials Project"}, "ground_state": {"method": "r²SCAN", "program": "our DFT code", "energy_above_hull_meV_per_atom": 0, "magnetic_order": "ferromagnetic", "kind_of_order_is_decided_in_this_method": false}, "notes_on_the_results": {"notes": ["Within 1.5 eV of the Fermi level the density of states, per eV and atom and averaged over about 0.1 eV, is highest (1.45) at −0.60 eV. It stays above half of that from −0.97 to −0.38 eV. Within 1.5 eV of the Fermi level it is lowest (0.23) at −0.20 eV.", "The remaining notes are on the crystal's structure and ground state.", "DFT often gives a metal weak moments that the real one lacks, so this one's may not be real."]}, "run_times": {"this_property": ["Our DFT code, r²SCAN single point with density of states, 4 runs (22 atoms, 100 k-points, 576-point k-mesh for the density of states, spin-polarised): 6.7 to 14 min each on 16 vCPUs (AMD EPYC), summing to 41 min.", "Of these, the runs added for the analysis of the shells (methods run: r²SCAN) used 5.4 vCPU-hours.", "Of these, the runs added for the analysis of the Fermi level (methods run: r²SCAN) used 5.4 vCPU-hours.", "A calculation may also rest on runs that weren't added for it."]}}